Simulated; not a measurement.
{"formula": "ZrRh2In2", "space_group": "P-3m1", "property": "orbital make-up of the electronic states", "method": {"name": "r²SCAN, with Löwdin's projections of the states", "program": "our DFT code", "known_error": "In our tests on 61 crystals, our DFT code and VASP agreed within 0.05 eV on a centre and 1 point on a share nine times in ten, but another choice of orbitals often changes a share by 10 to 60% of itself, and typically moves a centre by 0.1 eV, or by 0.3 for an early metal's d and 0.7 for a metal's p."}, "notes": ["Our DFT code projects the states on free atoms' orbitals, made orthogonal by Löwdin's method, and our own script averages over energy, so counts and shares are approximate.", "A shell's centre is the mean energy of the middle 80% of its filled states, over all its element's atoms, and its marks are the means around their 10% and 90% points. Its count includes its share of the bonds, so a formally empty shell has one too.", "Energies are from the Fermi level, and states are counted down to −12 eV, or −17 for Zr 4d, In 5s and In 5p. A shell may have gaps between its marks, so its centre is a mean and needn't be a level. Weight in a distant band can pull a mark far out, and the centre too.", "Densities of states are of both spins, and are converged to about 5%, except beside narrow peaks and in dips. Those at the Fermi level are averaged over about 0.1 eV, so beside a steep edge they take in its tail.", "The rest of the states lies in shells that aren't named, such as most elements' outer s, or in no orbital, as between the atoms. Most metals' empty p shells aren't projected on, so their neighbours' counts and shares take in part of that weight.", "These states are calculated without spin–orbit coupling, which would split In 5p."], "structure": {"cell": {"a": 4.503, "c": 5.548}, "sites": [["Zr", "1a", 0, 0, 0], ["Rh", "2d", "1/3", "2/3", 0.1523], ["In", "2d", "1/3", "2/3", 0.6446]], "relaxed_in": "r²SCAN", "starting_structure": "a calculated one from the Alexandria database"}, "values": {"filled_shells": {"Zr 4d": {"electrons_per_atom": 2.8, "centre_eV": -2.61, "lower_mark_eV": -5.1, "upper_mark_eV": -0.4}, "Rh 4d": {"electrons_per_atom": 8.4, "centre_eV": -2.5, "lower_mark_eV": -4.0, "upper_mark_eV": -1.1}, "In 5s": {"electrons_per_atom": 1.1, "centre_eV": -6.06, "lower_mark_eV": -8.0, "upper_mark_eV": -1.9}, "In 5p": {"electrons_per_atom": 2.1, "centre_eV": -3.0, "lower_mark_eV": -6.4, "upper_mark_eV": -0.4}}, "states_at_the_fermi_level_per_eV_per_atom": 0.65, "mean_states_per_eV_per_atom_in_ranges_from_the_fermi_level": {"−1.5 to 0 eV": 0.67, "−0.3 to 0 eV": 0.67, "0 to 0.3 eV": 0.5, "0 to 1.5 eV": 0.31}, "shares_at_the_fermi_level_percent": {"In 5p": 33, "Rh 4d": 32, "Zr 4d": 22, "In 5s": 4, "the rest": 9}, "states_at_the_fermi_level_per_eV_per_atom_of_its_element": {"Zr 4d": 0.74, "Rh 4d": 0.52, "In 5s": 0.07, "In 5p": 0.54}}, "ground_state": {"method": "r²SCAN", "program": "our DFT code", "energy_above_hull_meV_per_atom": 74, "magnetic_order": "none"}, "notes_on_the_results": {"notes": ["Within 1.5 eV of the Fermi level the density of states, per eV and atom and averaged over about 0.1 eV, is highest (1.16) at the lower end of that range. Within 1.5 eV of the Fermi level it is lowest (0.14) at +1.30 eV."]}, "run_times": {"this_property": ["Our DFT code, r²SCAN single point with density of states (5 atoms, 567 k-points, 3,468-point k-mesh for the density of states): 55 s on 4 vCPUs (Intel Xeon)."]}}